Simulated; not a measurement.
{"formula": "Sr2NF", "space_group": "Fd-3m", "property": "point defect", "of": {"defect": "F vacancy"}, "method": {"name": "DD-RSH-CAM supercell at one k-point, with the atoms held where r²SCAN left them after a search in PBEsol, and corrected for its size", "program": "VASP 6.6.1, with our DFT code for the band gap and the permittivities, and pydefect 0.10.1 for the correction", "known_error": "Seven anion vacancies' levels were 0.2 eV from measured ones on average."}, "notes": ["Charges from +1 to −1 were calculated, in a supercell of 64 atoms whose images lie 10.6 Å apart. There, at one mean-value k-point, away from Γ, VASP relaxed six defect structures with PBEsol, and then, with r²SCAN, the best at each charge that the defect held. A relaxation stops, often at its first step in the second functional, once it is predicted to gain under 4 meV more in the first or 8 meV in the second, and that gain is counted. One that runs out of steps may have up to 50 meV left. The size correction (after Kumagai and Oba) uses a static permittivity of 21.", "In our tests on seven alkali halides, DD-RSH-CAM's gap was within 0.45 eV of the measured one in five, and 0.8 and 1.3 eV too wide in the two fluorides. So this gap may be too wide, and levels may lie nearer one edge or both than is given.", "The remaining notes are on the crystal's structure and ground state.", "The gap in r²SCAN is typically 20 to 30% too narrow, by our tests."], "caution": "Some of these results are doubtful; see the notes after them.", "structure": {"origin_choice": 2, "cell": {"a": 10.644}, "sites": [["Sr", "32e", 0.2411, 0.2411, 0.2411], ["N", "16c", 0, 0, 0], ["F", "16d", 0.5, 0.5, 0.5]], "relaxed_in": "r²SCAN", "starting_structure": "a calculated one from the Open Quantum Materials Database"}, "values": {"host_band_gap_eV": 3.3, "stable_charges": [1, 0, -1], "transition_levels": [{"charges": "+1/0", "above_valence_band_eV": 1.4, "below_conduction_band_eV": 1.9}, {"charges": "0/-1", "above_valence_band_eV": 2.49, "below_conduction_band_eV": 0.81}]}, "ground_state": {"method": "r²SCAN", "program": "our DFT code", "energy_above_hull_meV_per_atom": 0, "magnetic_order": "none"}, "notes_on_the_results": {"notes": ["VASP then ran DD-RSH-CAM on three of the defect's structures and on the perfect cell, with the atoms held. Those are the states that were stable in r²SCAN or might become so, and the hybrid hasn't tested any other charge. The valence-band top is the perfect cell's highest level, moved by r²SCAN's step from its k-point to the true top, and the gap of 3.3 eV is DD-RSH-CAM's by our DFT code. DD-RSH-CAM's share of exact exchange falls from 100% at short range to 23% at long range, which is the inverse of the crystal's electronic permittivity, and is half way between at 0.4 Å.", "As the Fermi level rises through the gap, the defect's charge goes from +1 to 0, then −1. (+1/0) lies 1.40 eV above the valence-band top and 1.90 eV below the conduction-band bottom. (0/−1) lies 2.49 eV above the valence-band top and 0.81 eV below the conduction-band bottom.", "Counting from the valence-band top, the study from r²SCAN's energies, in HSE06's gap of 2.4 eV, has (+1/0) at 0.99 eV; (0/−1) at 2.09 eV. That puts (+1/0) 1.46 eV and (0/−1) 0.36 eV below HSE06's conduction-band bottom.", "At a charge of +1, its 6 nearest Sr (at first 2.76 Å away) move about 0.1 Å outwards. At a charge of 0, with one unpaired electron, its 6 nearest Sr (at first 2.76 Å away) move about 0.05 Å outwards. At a charge of −1, its 6 nearest Sr (at first 2.76 Å away) move by under 0.05 Å on average.", "Another form of this crystal is 2 meV per atom lower, so this one may be unstable to a distortion that this supercell can't hold."]}, "run_times": {"this_property": ["Our DFT code, r²SCAN DFPT permittivity and Born charges with their ground state (16 atoms, 4×4×4 k-mesh, further k-points of its own for the field's response): 20 s on 16 vCPUs (AMD EPYC).", "Our DFT code, RPA@r²SCAN dielectric matrix at one q-point with its ground state (16 atoms, 1 k-point, 1,258 empty bands, 150 eV screening cutoff): 17 s on 16 vCPUs (AMD EPYC).", "Our DFT code, DD-RSH-CAM single point (16 atoms, 3×3×3 k-mesh): 19 s on 16 vCPUs (AMD EPYC).", "Our DFT code, DD-RSH-CAM's screened stand-in single point with band energies (16 atoms, 3×3×3 k-mesh, bands at 2 k-points): 32 s on 16 vCPUs (AMD EPYC).", "Our DFT code, r²SCAN single point (16 atoms, 3×3×3 k-mesh): 6 s on 4 vCPUs (AMD EPYC).", "Our DFT code, HSE06 single point with band energies (16 atoms, 3×3×3 k-mesh, bands at 2 k-points): 37 s on 16 vCPUs (AMD EPYC).", "Our DFT code, r²SCAN single point with band energies (16 atoms, 4×4×4 k-mesh, bands at 4 k-points): 9 s on 4 vCPUs (AMD EPYC).", "Our DFT code, r²SCAN DFPT Γ-point phonons, permittivity and Born charges with their ground state (16 atoms, 4×4×4 k-mesh, further k-points of its own for the field's response): 23 s on 16 vCPUs (AMD EPYC).", "pydefect, finite-size charge corrections, 7 runs: 2 to 3 s each on 4 vCPUs, summing to 18 s.", "Its runs, timed or not, include those on the perfect crystal, and the semilocal search for the defect's structures."]}}